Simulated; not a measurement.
{"formula": "Ru2CrSn", "space_group": "Fm-3m", "property": "surface energy and work function", "of": {"face": "(1 0 0)", "terminations": ["CrSn, with 2 Ru at 1.55 Å beneath it as cut", "2 Ru, with CrSn at 1.55 Å beneath it as cut"]}, "method": {"name": "r²SCAN on a slab", "program": "dft", "known_error": "In our r²SCAN tests on four faces of Fe and Ni, work functions were 0.25 to 1.0 eV too low, and Fe's mean surface energy matched measurement; other magnets' are untested."}, "notes": ["Those differ slightly, which adds to the error of any difference between the runs, and can by itself fail a check.", "The slab was started in the crystal's magnetic order, and no other was tried at the face.", "The surface stress is rough: in our test on one face of a metal, it went from 0.8 to 1.9 N/m with the mesh and the thickness.", "The moments are sizes, for each element's outermost atoms, however deep those lie. Each is within a sphere whose radius is about 0.4 of its atom's shortest bond, so a change in that bond at the face changes the value by that alone.", "The cut breaks 20.9 Ru–Cr (2.68 Å), 20.9 Ru–Sn (2.68 Å), 10.4 Cr–Sn (3.10 Å) and 10.4 Ru–Ru (3.10 Å) bonds per nm², for the two new faces together.", "The slab's two sides differ, so its energy and stress are their means, and any pair of numbers is in the order of the terminations.", "The slab is bare and stoichiometric. A learned potential (PET-OMat) chose its cut and starting positions, from which r²SCAN relaxed it, with its middle held. A reconstruction may have been missed, and no other thickness was tried.", "The values leave out spin–orbit coupling.", "The remaining notes are on the crystal's structure and ground state.", "r²SCAN can give a metal moments that are too large, or that the real one lacks, and can choose the wrong order."], "structure": {"cell": {"a": 6.189}, "sites": [["Ru", "8c", 0.25, 0.25, 0.25], ["Cr", "4a", 0, 0, 0], ["Sn", "4b", 0.5, 0.5, 0.5]], "relaxed_in": "r²SCAN", "starting_structure": "a calculated one from the Materials Cloud three-dimensional crystals database, as copied in the data set Massive Atomic Diversity", "slab": {"atoms": 32, "thickness_A": 12.4, "surface_cell": {"a": 6.19, "b": 6.19, "gamma": 90.0}}}, "values": {"mean_surface_energy_J_per_m2": 2.66, "work_function_eV": [3.72, 3.9], "mean_tensile_surface_stress_averaged_over_directions_N_per_m": 1.9, "outer_atoms_move_out_from_slab_middle_A": [{"Cr": 0.02, "Sn": 0.01}, {"Ru": -0.15}], "moment_within_spheres_of_topmost_atoms_μB": [{"Cr": 3.54}, {"Cr": 2.42}], "their_moment_within_spheres_in_the_crystal_μB": [{"Cr": 2.57}, {"Cr": 2.57}]}, "ground_state": {"method": "r²SCAN", "program": "dft", "energy_above_hull_meV_per_atom": 0, "magnetic_order": "antiferromagnetic"}, "notes_on_the_results": {"notes": ["Another cut of this face gives 2.75 J/m².", "The remaining notes are on the crystal's structure and ground state.", "Spin–orbit coupling takes the ground state's density of states at the Fermi level from 0.04 to 0.43 per eV per atom."]}, "run_times": {"this_property": ["The learned potential PET-OMat, first guess at the structure, which DFT may not use (16 atoms): 8 s on 4 vCPUs (Intel Xeon).", "The learned potential PET-OMat, screening and relaxations of candidate slabs, 3 runs (at most 96 atoms): from 33 s (1 face) to 2.4 min (7 faces) on 16 vCPUs (AMD EPYC), summing to 4.0 min.", "r²SCAN relaxation in a fixed cell, 3 runs (spin-polarised, cell with vacuum, 5 steps): from 1.8 min (32 atoms, 36 k-points) to 2.4 min (48 atoms, 25 k-points) on 16 vCPUs (AMD EPYC), summing to 6.5 min.", "r²SCAN single point, 8 runs (spin-polarised): from 79 s (16 atoms, 891 k-points) to 12 min (48 atoms, 56 k-points, cell with vacuum) on 16 vCPUs (AMD EPYC), summing to 34 min.", "r²SCAN relaxation in a fixed cell, with its SCF unconverged (48 atoms, 25 k-points, spin-polarised, cell with vacuum, 2 steps): 1.9 h on 16 vCPUs (AMD EPYC).", "r²SCAN relaxation in a fixed cell (48 atoms, 25 k-points, spin-polarised, cell with vacuum, 10 steps): 7.8 h on 32 vCPUs (Intel Xeon).", "r²SCAN relaxation in a fixed cell (48 atoms, 25 k-points, spin-polarised, cell with vacuum, 6 steps): 60 min on 16 vCPUs (AMD EPYC).", "Together these used 308 vCPU-hours.", "These runs were for 5 cuts of its faces together."]}}